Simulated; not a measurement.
{"formula": "Ba4AgAuO6", "space_group": "Cmcm", "property": "point defect", "of": {"defect": "Au vacancy"}, "method": {"name": "HSE06 supercell at one k-point, with the atoms held where r²SCAN left them after a search in PBEsol, and corrected for its size", "program": "VASP 6.6.1, with our DFT code for the band gap and the permittivities, and pydefect 0.10.1 for the correction"}, "notes": ["Charges from +3 to −3 were calculated, in a supercell of 72 atoms whose images lie 10.9 Å apart. There, at one mean-value k-point, away from Γ, VASP relaxed 42 defect structures with PBEsol, and then, with r²SCAN, the best at each charge that the defect held. A relaxation stops, often at its first step in the second functional, once it is predicted to gain under 4 meV more in the first or 8 meV in the second, and that gain is counted. One that runs out of steps may have up to 50 meV left. The size correction (after Kumagai and Oba) uses a static permittivity of 12 to 20 by axis.", "VASP then ran HSE06 on seven of the defect's structures and on the perfect cell, with the atoms held. Those are the states that were stable in r²SCAN or might become so, and the hybrid hasn't tested any other charge. The valence-band top is the perfect cell's highest level, moved by r²SCAN's step from its k-point to the true top, and the gap of 3.1 eV is HSE06's by our DFT code. These values leave out spin–orbit coupling, which hardly changes the ground state's gap.", "Each charge's spin was chosen at a k-point that splits degenerate levels, and in PBEsol unless another came close there, so a higher one may be the true one. Only the nearest neighbours are listed, so longer bonds may be left out.", "The remaining notes are on the crystal's structure and ground state.", "r²SCAN puts Cu's and Ag's filled d levels too high, so such a compound's gap is typically 0.8 to 1.5 eV too narrow, and can close."], "caution": "Some of these results are doubtful; see the notes after them.", "values": {"host_band_gap_eV": 3.06, "stable_charges": [2, 1, 0, -1, -2, -3], "transition_levels": [{"charges": "+2/+1", "above_valence_band_eV": 0.23, "below_conduction_band_eV": 2.83}, {"charges": "+1/0", "above_valence_band_eV": 0.67, "below_conduction_band_eV": 2.39}, {"charges": "0/-1", "above_valence_band_eV": null, "below_conduction_band_eV": null}, {"charges": "-1/-2", "above_valence_band_eV": null, "below_conduction_band_eV": null}, {"charges": "-2/-3", "above_valence_band_eV": null, "below_conduction_band_eV": null}]}, "structure": {"cell": {"a": 13.258, "b": 5.807, "c": 11.431}, "sites": [["Ag", "4c", 0, 0.4052, 0.25], ["Ba", "8e", 0.3536, 0, 0], ["Ba", "8g", 0.1457, 0.9338, 0.25], ["Au", "4a", 0, 0, 0], ["O", "8e", 0.1538, 0, 0], ["O", "8f", 0, 0.27, 0.6089], ["O", "8g", 0.1598, 0.4022, 0.25]], "relaxed_in": "r²SCAN", "starting_structure": "a measured one from the Crystallography Open Database"}, "ground_state": {"method": "r²SCAN", "program": "our DFT code", "energy_above_hull_meV_per_atom": 0, "magnetic_order": "none"}, "notes_on_the_results": {"notes": ["A hybrid can put a charge's structures and spins in another order than r²SCAN does, and tends to favour bonds between anions. So any other one that r²SCAN had relaxed was to be repeated too, if by r²SCAN's differences of energy it would come within 0.2 eV of being stable in HSE06, within 0.5 eV at a charge that HSE06 hadn't yet run, or within 0.8 eV where it has more such bonds than r²SCAN's choice. That added three runs, at a charge of +1 and −1, but none of them changes the stable states.", "As the Fermi level rises through the gap, the defect's charge goes from +2 to +1, then 0, then −1, then −2, then −3. (+2/+1) lies 0.23 eV above the valence-band top and 2.83 eV below the conduction-band bottom. (+1/0) lies 0.67 eV above the valence-band top and 2.39 eV below the conduction-band bottom.", "At a charge of −3, its 4 nearest O (at first 2.00 to 2.04 Å away) move by 0.1 to 0.4 Å outwards. At a charge of −2, with one unpaired electron and 74% of the atoms' spin on one O and one Ag, its 4 nearest O (at first 2.00 to 2.04 Å away) move by 0.1 to 0.4 Å outwards. At a charge of −1, with two unpaired electrons and 75% of the atoms' spin on two O and two Ag, its 4 nearest O (at first 2.00 to 2.04 Å away) move about 0.25 Å outwards. At a charge of 0, with one unpaired electron and 76% of the atoms' spin on one O and one Ag, one O atom nearby moves 1.6 Å, and then has 1 O at 1.50 Å. At a charge of +1, one O atom nearby moves 2.1 Å, into the empty site, and then has 2 O at 1.50 Å.", "At a charge of +1, HSE06 leaves a force of 1.0 eV/Å, net of any in the perfect cell, on an atom, so that state might gain up to some tenths of an eV by relaxing.", "At a charge of −1 or above, the vacancy's holes can bond the anions around it in many ways. So further starting structures brought those anions together, or moved one towards the empty site. The most promising new structures, if any, were also relaxed in r²SCAN, and count where it finds them clearly lower. A still lower one isn't ruled out. That near the valence-band top, and at so high a charge, (+2/+1) may not lie in the gap at all, given the error of the correction for the cell's size.", "The charges −1 and −2 are stable by 0.10 eV at most, which is within this method's error, so they may not all be stable. HSE06 often makes so wide a gap too narrow, by a few tenths of an eV or, in the widest, by over 2 eV, so levels may lie further from one edge or both than is given, and one just inside the true gap may be missed.", "Separate calculations, on this crystal or similar ones, suggest that, at a charge of −2, the vacancy may have a lower structure than this search found, in which an atom of another element has left its own site for the empty one. So the values that this is estimated to change most aren't given, and others may be off by some tenths of an eV. The other values and notes are for the structures that were found, which may persist behind a barrier that wasn't calculated."], "on_the_method": {"known_error": "This sort of defect wasn't checked systematically, but donors' levels deeper than 0.1 eV were 0.3 eV from measured ones on average, and anion vacancies' 0.5 eV."}}, "run_times": {"this_property": ["Our DFT code, r²SCAN single point (24 atoms, 24 k-points): 23 s on 4 vCPUs (AMD EPYC).", "Our DFT code, HSE06 single point with band energies (24 atoms, 24 k-points, bands at 5 k-points): 4.9 min on 16 vCPUs (AMD EPYC).", "Our DFT code, r²SCAN single point with band energies (24 atoms, 75 k-points, bands at 4 k-points): 11 s on 16 vCPUs (AMD EPYC).", "Our DFT code, r²SCAN DFPT Γ-point phonons, permittivity and Born charges with their ground state (24 atoms, 40 k-points, further k-points of its own for the field's response): 8.4 min on 16 vCPUs (Intel Xeon).", "pydefect, finite-size charge corrections, 63 runs: 2 to 4 s each on 4 vCPUs, summing to 2.6 min.", "Its runs, timed or not, include those on the perfect crystal, and the semilocal search for the defect's structures."]}}